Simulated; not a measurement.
{"series": "GaN with 12 X on cation sites and 6 Ta on cation sites, in a cell of 48 formula units, stress-free", "what_changes": "the element X", "about": "These values are gathered from the members' own records, and the series may have further members that aren't given here. A pair of members is compared in the methods that have both. The methods disagree on it if two put it in opposite orders, each by more than any stated margin, and it's otherwise too close to tell if one is within that margin. Signs are counted likewise. A percentage is null where the mean size is within the margin. Agreement between methods doesn't show that they're right.", "quantities": [{"quantity": "the rock salt phase's energy over the wurtzite phase's, in meV per formula unit", "methods_and_checks": ["DFT, from structures that the learned potential PET-MAD proposed. Each semilocal functional has its own relaxations, and any other method is a single point on those of r²SCAN+rVV10. Rock salt's cations are always quasi-random. The nearest checks against measurements follow, for r²SCAN+rVV10. The dopant's share past which rock salt is lower than wurtzite, against where it first appears in films: 33% off on 4 values (mark 25%). This missed our marks. It's 49% against 35 to 40% in AlScN, 37% against 58% in ZnMgO, and 19% against 30% in AlCrN."], "members": [{"member": "Mg", "r²SCAN+rVV10": 372.5, "r²SCAN": 426.5, "PBEsol": 346.2, "LDA": 341.2, "HSE06": 424.0}, {"member": "Ca", "note": "Its own record lists a doubt. In r²SCAN, the rock salt phase distorted past our own limit of 0.40 Å rms.", "r²SCAN+rVV10": 261.8, "PBEsol": 245.6, "LDA": 237.4, "HSE06": 315.2}], "agreement": {"margin": 2.0, "all methods": {"on_each_member's_sign": {"agree": 2, "disagree": 0}, "on_each_pair's_order": {"agree": 1, "disagree": 0}}, "PBEsol against r²SCAN+rVV10": {"on_each_member's_sign": {"agree": 2, "disagree": 0}, "on_each_pair's_order": {"agree": 1, "disagree": 0}, "mean_difference": -21.3, "mean_absolute_difference_as_percent_of_the_mean_size": 6.7, "mean_absolute_difference_in_changes_between_members_as_percent_of_their_mean_size": 9.1}, "LDA against r²SCAN+rVV10": {"on_each_member's_sign": {"agree": 2, "disagree": 0}, "on_each_pair's_order": {"agree": 1, "disagree": 0}, "mean_difference": -27.9, "mean_absolute_difference_as_percent_of_the_mean_size": 8.8, "mean_absolute_difference_in_changes_between_members_as_percent_of_their_mean_size": 6.2}, "HSE06 against r²SCAN+rVV10": {"on_each_member's_sign": {"agree": 2, "disagree": 0}, "on_each_pair's_order": {"agree": 1, "disagree": 0}, "mean_difference": 52.4, "mean_absolute_difference_as_percent_of_the_mean_size": 16.5, "mean_absolute_difference_in_changes_between_members_as_percent_of_their_mean_size": 1.7}}}, {"quantity": "the wurtzite phase's gap, in eV", "methods_and_checks": ["DFT, from structures that the learned potential PET-MAD proposed. Each semilocal functional has its own relaxations, and any other method is a single point on those of r²SCAN+rVV10. The gap counts a defect's level. The nearest checks against measurements follow. The HSE06 gap, against AlScN, AlBN, AlYN and ZnMgO films: 12% off on 13 values (mark 10%); the changes are 39% off; 7 of 8 go the right way. This missed our marks."], "members": [{"member": "Mg", "r²SCAN+rVV10": 1.95, "r²SCAN": 1.96, "PBEsol": 1.5, "LDA": 1.59, "HSE06": 2.8}, {"member": "Ca", "r²SCAN+rVV10": 1.51, "r²SCAN": 1.52, "PBEsol": 1.14, "LDA": 1.29, "HSE06": 2.34}], "agreement": {"margin": 0.03, "all methods": {"on_each_member's_sign": {"agree": 2, "disagree": 0}, "on_each_pair's_order": {"agree": 1, "disagree": 0}}, "r²SCAN against r²SCAN+rVV10": {"on_each_member's_sign": {"agree": 2, "disagree": 0}, "on_each_pair's_order": {"agree": 1, "disagree": 0}, "mean_difference": 0.01, "mean_absolute_difference_as_percent_of_the_mean_size": 0.6, "mean_absolute_difference_in_changes_between_members_as_percent_of_their_mean_size": 0.0}, "PBEsol against r²SCAN+rVV10": {"on_each_member's_sign": {"agree": 2, "disagree": 0}, "on_each_pair's_order": {"agree": 1, "disagree": 0}, "mean_difference": -0.41, "mean_absolute_difference_as_percent_of_the_mean_size": 23.7, "mean_absolute_difference_in_changes_between_members_as_percent_of_their_mean_size": 18.2}, "LDA against r²SCAN+rVV10": {"on_each_member's_sign": {"agree": 2, "disagree": 0}, "on_each_pair's_order": {"agree": 1, "disagree": 0}, "mean_difference": -0.29, "mean_absolute_difference_as_percent_of_the_mean_size": 16.8, "mean_absolute_difference_in_changes_between_members_as_percent_of_their_mean_size": 31.8}, "HSE06 against r²SCAN+rVV10": {"on_each_member's_sign": {"agree": 2, "disagree": 0}, "on_each_pair's_order": {"agree": 1, "disagree": 0}, "mean_difference": 0.84, "mean_absolute_difference_as_percent_of_the_mean_size": 48.6, "mean_absolute_difference_in_changes_between_members_as_percent_of_their_mean_size": 4.5}}}, {"quantity": "the barrier to uniform reversal by the layered hexagonal structure, in meV per formula unit", "methods_and_checks": ["DFT, from structures that the learned potential PET-MAD proposed. Each semilocal functional has its own relaxations, and any other method is a single point on those of r²SCAN+rVV10. A barrier is its top over the starting state, so it leaves out the larger climb from any lower structure on the way. Barriers have no measured values. The nearest checks against measurements follow, for r²SCAN+rVV10. The steepest slope of a uniform reversal's energy against its polarisation, in stress-free cells, against alloy films' coercive fields: 4.0 times as large on 9 values (mark 50%). This missed our marks. In clamped AlScN it's 6 times. Films switch by nuclei and moving walls. That slope's relative changes, against those of coercive fields: the changes are 39% off; 12 of 14 go the right way. This met our marks."], "members": [{"member": "Mg", "r²SCAN+rVV10": 209.9, "r²SCAN": 222.2, "PBEsol": 195.4, "LDA": 195.3, "HSE06": 218.2}, {"member": "Ca", "r²SCAN+rVV10": 215.6, "r²SCAN": 230.4, "PBEsol": 194.1, "LDA": 187.3, "HSE06": 232.9}], "agreement": {"margin": 2.0, "all methods": {"on_each_member's_sign": {"agree": 2, "disagree": 0}, "on_each_pair's_order": {"agree": 0, "disagree": 1}}, "r²SCAN against r²SCAN+rVV10": {"on_each_member's_sign": {"agree": 2, "disagree": 0}, "on_each_pair's_order": {"agree": 1, "disagree": 0}, "mean_difference": 13.5, "mean_absolute_difference_as_percent_of_the_mean_size": 6.4, "mean_absolute_difference_in_changes_between_members_as_percent_of_their_mean_size": 43.9}, "PBEsol against r²SCAN+rVV10": {"on_each_member's_sign": {"agree": 2, "disagree": 0}, "on_each_pair's_order": {"agree": 0, "disagree": 0, "too_close_to_tell": 1}, "mean_difference": -18.0, "mean_absolute_difference_as_percent_of_the_mean_size": 8.5, "mean_absolute_difference_in_changes_between_members_as_percent_of_their_mean_size": 122.8}, "LDA against r²SCAN+rVV10": {"on_each_member's_sign": {"agree": 2, "disagree": 0}, "on_each_pair's_order": {"agree": 0, "disagree": 1}, "mean_difference": -21.4, "mean_absolute_difference_as_percent_of_the_mean_size": 10.1, "mean_absolute_difference_in_changes_between_members_as_percent_of_their_mean_size": 240.4}, "HSE06 against r²SCAN+rVV10": {"on_each_member's_sign": {"agree": 2, "disagree": 0}, "on_each_pair's_order": {"agree": 1, "disagree": 0}, "mean_difference": 12.8, "mean_absolute_difference_as_percent_of_the_mean_size": 6.0, "mean_absolute_difference_in_changes_between_members_as_percent_of_their_mean_size": 157.9}}}, {"quantity": "the barrier on the lowest free path found, in meV per formula unit", "methods_and_checks": ["DFT, from structures that the learned potential PET-MAD proposed. Each semilocal functional has its own relaxations, and any other method is a single point on those of r²SCAN+rVV10. A barrier is its top over the starting state, so it leaves out the larger climb from any lower structure on the way. On a free path the rows of atoms needn't reverse in step, so its barrier depends on the cell's size. The main method is r²SCAN+rVV10. The other methods have only the saddle that is highest in the main one. Barriers have no measured values. The nearest checks against measurements follow, for r²SCAN+rVV10. The steepest slope of a uniform reversal's energy against its polarisation, in stress-free cells, against alloy films' coercive fields: 4.0 times as large on 9 values (mark 50%). This missed our marks. In clamped AlScN it's 6 times. Films switch by nuclei and moving walls. That slope's relative changes, against those of coercive fields: the changes are 39% off; 12 of 14 go the right way. This met our marks."], "members": [{"member": "Mg", "r²SCAN+rVV10": 79.1, "r²SCAN": 74.5, "PBEsol": 73.9, "LDA": 78.8, "HSE06": 71.1}, {"member": "Ca", "r²SCAN+rVV10": 54.9, "r²SCAN": 52.2, "PBEsol": 52.5, "LDA": 54.9, "HSE06": 50.9}], "agreement": {"margin": 2.0, "all methods": {"on_each_member's_sign": {"agree": 2, "disagree": 0}, "on_each_pair's_order": {"agree": 1, "disagree": 0}}, "r²SCAN against r²SCAN+rVV10": {"on_each_member's_sign": {"agree": 2, "disagree": 0}, "on_each_pair's_order": {"agree": 1, "disagree": 0}, "mean_difference": -3.65, "mean_absolute_difference_as_percent_of_the_mean_size": 5.4, "mean_absolute_difference_in_changes_between_members_as_percent_of_their_mean_size": 7.9}, "PBEsol against r²SCAN+rVV10": {"on_each_member's_sign": {"agree": 2, "disagree": 0}, "on_each_pair's_order": {"agree": 1, "disagree": 0}, "mean_difference": -3.8, "mean_absolute_difference_as_percent_of_the_mean_size": 5.7, "mean_absolute_difference_in_changes_between_members_as_percent_of_their_mean_size": 11.6}, "LDA against r²SCAN+rVV10": {"on_each_member's_sign": {"agree": 2, "disagree": 0}, "on_each_pair's_order": {"agree": 1, "disagree": 0}, "mean_difference": -0.15, "mean_absolute_difference_as_percent_of_the_mean_size": 0.2, "mean_absolute_difference_in_changes_between_members_as_percent_of_their_mean_size": 1.2}, "HSE06 against r²SCAN+rVV10": {"on_each_member's_sign": {"agree": 2, "disagree": 0}, "on_each_pair's_order": {"agree": 1, "disagree": 0}, "mean_difference": -6.0, "mean_absolute_difference_as_percent_of_the_mean_size": 9.0, "mean_absolute_difference_in_changes_between_members_as_percent_of_their_mean_size": 16.5}}}, {"quantity": "the polarisation that reverses by the layered hexagonal structure, in μC/cm²", "methods_and_checks": ["DFT, from structures that the learned potential PET-MAD proposed. Each semilocal functional has its own relaxations, and any other method is a single point on those of r²SCAN+rVV10. The nearest checks against measurements follow, for r²SCAN+rVV10. The polarisation, against the remanent one of AlScN, AlBN, AlYN, AlGdN, GaScN and ZnMgO films: 7% off on 15 values (mark 10%); the changes are 37% off; 6 of 6 go the right way. This met our marks."], "members": [{"member": "Mg", "r²SCAN+rVV10": 125.5, "r²SCAN": 125.1, "PBEsol": 125.1, "LDA": 127.3}, {"member": "Ca", "r²SCAN+rVV10": 117.3, "r²SCAN": 116.7, "PBEsol": 116.9, "LDA": 119.0}], "agreement": {"margin": 0.3, "all methods": {"on_each_member's_sign": {"agree": 2, "disagree": 0}, "on_each_pair's_order": {"agree": 1, "disagree": 0}}, "r²SCAN against r²SCAN+rVV10": {"on_each_member's_sign": {"agree": 2, "disagree": 0}, "on_each_pair's_order": {"agree": 1, "disagree": 0}, "mean_difference": -0.5, "mean_absolute_difference_as_percent_of_the_mean_size": 0.4, "mean_absolute_difference_in_changes_between_members_as_percent_of_their_mean_size": 2.4}, "PBEsol against r²SCAN+rVV10": {"on_each_member's_sign": {"agree": 2, "disagree": 0}, "on_each_pair's_order": {"agree": 1, "disagree": 0}, "mean_difference": -0.4, "mean_absolute_difference_as_percent_of_the_mean_size": 0.3, "mean_absolute_difference_in_changes_between_members_as_percent_of_their_mean_size": 0.0}, "LDA against r²SCAN+rVV10": {"on_each_member's_sign": {"agree": 2, "disagree": 0}, "on_each_pair's_order": {"agree": 1, "disagree": 0}, "mean_difference": 1.75, "mean_absolute_difference_as_percent_of_the_mean_size": 1.4, "mean_absolute_difference_in_changes_between_members_as_percent_of_their_mean_size": 1.2}}}]}